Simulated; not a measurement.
{"material": "amorphous B₀.₇Al₀.₃O₁.₅ on 4H-SiC", "family": "amorphous insulators on GaN and silicon carbide", "design": {"channel": "4H-SiC", "host": "B", "guest": "Al", "share": 0.3, "nitrogen": 0}, "what": "one periodic stack of amorphous B₀.₇Al₀.₃O₁.₅ and 4H-SiC(0001), with two interfaces", "formula": "Al15B35C120H24O87Si120", "method": "Quenched from the melt with the learned potential PET-MAD, and partly relaxed in r²SCAN with the channel's inner planes held. The barriers use this stack's line-up, HSE06 edges for the channel, and dielectric-dependent PBE0 edges for the vibrating glass. The channel is two mirrored halves, whose backs are capped with hydrogen and face each other across a gap.", "check_against_measurements": {"summary": "Barriers for holes were compared with 18 photoemission values from three groups, mostly of simple oxides on GaN. A change of insulator within one group's values was 0.63 eV off, against 1.03 eV for predicting no change, but among the metal oxides alone it was hardly better than predicting no change. Barriers for electrons failed the same check (1.6 eV off, no better than no change), and oxynitrides, the interface's own dipole and the other properties are unchecked.", "properties": {"barrier for holes": {"bar": "missed, with an error in a change of 0.63 eV, where 0.5 was allowed and predicting no change gives 1.03", "least_change_taken_as_resolved": "0.65 eV"}}, "failed": {"barrier for electrons": "an error in a change of 1.63 eV, against a bar of 0.50 and 1.60 for predicting no change"}}, "known_limit": "Against 12 measured cases on GaN and SiC, ten of this method's conduction edges were within about 0.8 eV, as often high as low. MgO's was about 3 eV too low, and that of an oxide of Al and Ti 1.5 eV too high. So a change in the barrier for electrons between insulators was no better than predicting none.", "caveats": ["By our own rule, a cell is partly crystallised if its cations' strongest Bragg peak is over half a perfect crystal's. Glassy ones have 0.15 to 0.4 of it, and some lie between.", "The hybrid's gaps of these glasses can miss those of real films by about 2 eV either way. Silica's is 9.9 eV against a measured 8.9 (Afanas'ev and Stesmans, 2000), and MgO's barriers on GaN are 2.3 eV for holes and 0.1 for electrons, against a measured 1.2 and 2.8 (Supardan and colleagues, 2019)."], "quench_ps": 13.8, "partly_crystallised": false, "strongest_bragg_peak_of_the_cations": 0.152, "barriers_ev": {"electrons": 2.955, "holes": 3.153}, "r2scan_gap_at_one_k_point_ev": 2.454, "largest_force_left_ev_angstrom": 0.124, "structure_from_learned_potential": {"lattice_angstrom": [[9.228, 5.328, 0.0], [-9.228, 5.328, 0.0], [0.0, 0.0, 47.829]], "sites_fractional": [["Si", 0.0052, 0.505, 0.5726], ["Si", 0.1737, 0.838, 0.5726], ["Si", 0.0026, 0.0042, 0.5712], ["Si", 0.1645, 0.3317, 0.5724], ["Si", 0.3358, 0.6638, 0.5713], ["Si", 0.3321, 0.1672, 0.5727], ["Si", 0.4952, 0.5027, 0.5724], ["Si", 0.6698, 0.8377, 0.5734], ["Si", 0.4943, 0.9975, 0.5716], ["Si", 0.6706, 0.3313, 0.5735], ["Si", 0.83, 0.667, 0.574], ["Si", 0.831, 0.1692, 0.5718], ["C", 0.1706, 0.6702, 0.5596], ["C", 0.3331, 0.0029, 0.5584], ["C", 0.167, 0.1675, 0.5585], ["C", 0.3297, 0.4968, 0.5581], ["C", 0.502, 0.834, 0.5598], ["C", 0.5033, 0.336, 0.5617], ["C", 0.6661, 0.6684, 0.56], ["C", 0.8351, 0.0036, 0.5596], ["C", 0.663, 0.1643, 0.5592], ["C", 0.8344, 0.5023, 0.5609], ["C", 0.0006, 0.833, 0.561], ["C", 0.9991, 0.3355, 0.5597], ["Si", 0.1674, 0.6672, 0.5202], ["Si", 0.3331, 0.0005, 0.5197], ["Si", 0.1666, 0.1667, 0.5198], ["Si", 0.3324, 0.4991, 0.5196], ["Si", 0.5007, 0.8334, 0.5203], ["Si", 0.5008, 0.3338, 0.521], ["Si", 0.6665, 0.6669, 0.5205], ["Si", 0.8335, 0.0008, 0.5201], ["Si", 0.6656, 0.1662, 0.52], ["Si", 0.8332, 0.5006, 0.5207], ["Si", 0.0001, 0.833, 0.5206], ["Si", 0.0001, 0.3339, 0.5203], ["C", 0.1667, 0.5, 0.5073], ["C", 0.3333, 0.8333, 0.5073], ["C", 0.1667, 1.0, 0.5073], ["C", 0.3333, 0.3333, 0.5073], ["C", 0.5, 0.6667, 0.5073], ["C", 0.5, 0.1667, 0.5073], ["C", 0.6667, 0.5, 0.5073], ["C", 0.8333, 0.8333, 0.5073], ["C", 0.6667, 1.0, 0.5073], ["C", 0.8333, 0.3333, 0.5073], ["C", 0.0, 0.6667, 0.5073], ["C", 0.0, 0.1667, 0.5073], ["Si", 0.1667, 0.5, 0.4677], ["Si", 0.3333, 0.8333, 0.4677], ["Si", 0.1667, 1.0, 0.4677], ["Si", 0.3333, 0.3333, 0.4677], ["Si", 0.5, 0.6667, 0.4677], ["Si", 0.5, 0.1667, 0.4677], ["Si", 0.6667, 0.5, 0.4677], ["Si", 0.8333, 0.8333, 0.4677], ["Si", 0.6667, 1.0, 0.4677], ["Si", 0.8333, 0.3333, 0.4677], ["Si", 0.0, 0.6667, 0.4677], ["Si", 0.0, 0.1667, 0.4677], ["C", 0.1667, 0.6667, 0.4545], ["C", 0.3333, 0.0, 0.4545], ["C", 0.1667, 0.1667, 0.4545], ["C", 0.3333, 0.5, 0.4545], ["C", 0.5, 0.8333, 0.4545], ["C", 0.5, 0.3333, 0.4545], ["C", 0.6667, 0.6667, 0.4545], ["C", 0.8333, 0.0, 0.4545], ["C", 0.6667, 0.1667, 0.4545], ["C", 0.8333, 0.5, 0.4545], ["C", 0.0, 0.8333, 0.4545], ["C", 0.0, 0.3333, 0.4545], ["Si", 0.1667, 0.6667, 0.415], ["Si", 0.3333, 0.0, 0.415], ["Si", 0.1667, 0.1667, 0.415], ["Si", 0.3333, 0.5, 0.415], ["Si", 0.5, 0.8333, 0.415], ["Si", 0.5, 0.3333, 0.415], ["Si", 0.6667, 0.6667, 0.415], ["Si", 0.8333, 0.0, 0.415], ["Si", 0.6667, 0.1667, 0.415], ["Si", 0.8333, 0.5, 0.415], ["Si", 0.0, 0.8333, 0.415], ["Si", 0.0, 0.3333, 0.415], ["C", 1.0, 0.5, 0.402], ["C", 0.1667, 0.8333, 0.402], ["C", 0.0, 0.0, 0.402], ["C", 0.1667, 0.3333, 0.402], ["C", 0.3333, 0.6667, 0.402], ["C", 0.3333, 0.1667, 0.402], ["C", 0.5, 0.5, 0.402], ["C", 0.6667, 0.8333, 0.402], ["C", 0.5, 1.0, 0.402], ["C", 0.6667, 0.3333, 0.402], ["C", 0.8333, 0.6667, 0.402], ["C", 0.8333, 0.1667, 0.402], ["Si", 1.0, 0.5, 0.3624], ["Si", 0.1667, 0.8333, 0.3624], ["Si", 0.0, 0.0, 0.3624], ["Si", 0.1667, 0.3333, 0.3624], ["Si", 0.3333, 0.6667, 0.3624], ["Si", 0.3333, 0.1667, 0.3624], ["Si", 0.5, 0.5, 0.3624], ["Si", 0.6667, 0.8333, 0.3624], ["Si", 0.5, 1.0, 0.3624], ["Si", 0.6667, 0.3333, 0.3624], ["Si", 0.8333, 0.6667, 0.3624], ["Si", 0.8333, 0.1667, 0.3624], ["C", 0.1667, 0.6667, 0.3492], ["C", 0.3333, 0.0, 0.3492], ["C", 0.1667, 0.1667, 0.3492], ["C", 0.3333, 0.5, 0.3492], ["C", 0.5, 0.8333, 0.3492], ["C", 0.5, 0.3333, 0.3492], ["C", 0.6667, 0.6667, 0.3492], ["C", 0.8333, 0.0, 0.3492], ["C", 0.6667, 0.1667, 0.3492], ["C", 0.8333, 0.5, 0.3492], ["C", 0.0, 0.8333, 0.3492], ["C", 0.0, 0.3333, 0.3492], ["H", 0.1667, 0.6667, 0.3268], ["H", 0.3333, 0.0, 0.3268], ["H", 0.1667, 0.1667, 0.3268], ["H", 0.3333, 0.5, 0.3268], ["H", 0.5, 0.8333, 0.3268], ["H", 0.5, 0.3333, 0.3268], ["H", 0.6667, 0.6667, 0.3268], ["H", 0.8333, 0.0, 0.3268], ["H", 0.6667, 0.1667, 0.3268], ["H", 0.8333, 0.5, 0.3268], ["H", 0.0, 0.8333, 0.3268], ["H", 0.0, 0.3333, 0.3268], ["Si", 0.0006, 0.5021, 0.9997], ["Si", 0.1671, 0.8394, 0.9968], ["Si", 0.0032, 0.0068, 0.0001], ["Si", 0.1657, 0.3384, 0.0032], ["Si", 0.333, 0.6676, 0.0007], ["Si", 0.3287, 0.1682, 0.0004], ["Si", 0.4936, 0.4995, 0.0003], ["Si", 0.6705, 0.8364, 0.9989], ["Si", 0.5002, 0.0028, 0.9995], ["Si", 0.6699, 0.3403, 0.9997], ["Si", 0.8305, 0.6623, 0.999], ["Si", 0.8368, 0.171, 0.9992], ["C", 0.1676, 0.6727, 0.0116], ["C", 0.3321, 0.0021, 0.0123], ["C", 0.1665, 0.1713, 0.0146], ["C", 0.3326, 0.503, 0.0153], ["C", 0.5015, 0.8353, 0.0121], ["C", 0.4988, 0.3345, 0.0122], ["C", 0.6647, 0.6662, 0.0119], ["C", 0.8344, 0.0027, 0.0127], ["C", 0.6674, 0.17, 0.0119], ["C", 0.8355, 0.5022, 0.0139], ["C", 0.9985, 0.8345, 0.0111], ["C", 0.9996, 0.3364, 0.0142], ["Si", 0.1667, 0.6683, 0.052], ["Si", 0.3327, 0.9998, 0.0522], ["Si", 0.1666, 0.1674, 0.0534], ["Si", 0.3334, 0.5006, 0.0538], ["Si", 0.5005, 0.8337, 0.0522], ["Si", 0.4998, 0.3335, 0.0523], ["Si", 0.6664, 0.6666, 0.0521], ["Si", 0.8335, 0.0004, 0.0523], ["Si", 0.6669, 0.1674, 0.0521], ["Si", 0.8339, 0.5003, 0.0528], ["Si", 0.9998, 0.8331, 0.0517], ["Si", 0.9996, 0.3337, 0.0531], ["C", 0.1667, 0.5, 0.0657], ["C", 0.3333, 0.8333, 0.0657], ["C", 0.1667, 1.0, 0.0657], ["C", 0.3333, 0.3333, 0.0657], ["C", 0.5, 0.6667, 0.0657], ["C", 0.5, 0.1667, 0.0657], ["C", 0.6667, 0.5, 0.0657], ["C", 0.8333, 0.8333, 0.0657], ["C", 0.6667, 1.0, 0.0657], ["C", 0.8333, 0.3333, 0.0657], ["C", 0.0, 0.6667, 0.0657], ["C", 0.0, 0.1667, 0.0657], ["Si", 0.1667, 0.5, 0.1053], ["Si", 0.3333, 0.8333, 0.1053], ["Si", 0.1667, 1.0, 0.1053], ["Si", 0.3333, 0.3333, 0.1053], ["Si", 0.5, 0.6667, 0.1053], ["Si", 0.5, 0.1667, 0.1053], ["Si", 0.6667, 0.5, 0.1053], ["Si", 0.8333, 0.8333, 0.1053], ["Si", 0.6667, 1.0, 0.1053], ["Si", 0.8333, 0.3333, 0.1053], ["Si", 0.0, 0.6667, 0.1053], ["Si", 0.0, 0.1667, 0.1053], ["C", 0.1667, 0.6667, 0.1185], ["C", 0.3333, 0.0, 0.1185], ["C", 0.1667, 0.1667, 0.1185], ["C", 0.3333, 0.5, 0.1185], ["C", 0.5, 0.8333, 0.1185], ["C", 0.5, 0.3333, 0.1185], ["C", 0.6667, 0.6667, 0.1185], ["C", 0.8333, 0.0, 0.1185], ["C", 0.6667, 0.1667, 0.1185], ["C", 0.8333, 0.5, 0.1185], ["C", 0.0, 0.8333, 0.1185], ["C", 0.0, 0.3333, 0.1185], ["Si", 0.1667, 0.6667, 0.1579], ["Si", 0.3333, 0.0, 0.1579], ["Si", 0.1667, 0.1667, 0.1579], ["Si", 0.3333, 0.5, 0.1579], ["Si", 0.5, 0.8333, 0.1579], ["Si", 0.5, 0.3333, 0.1579], ["Si", 0.6667, 0.6667, 0.1579], ["Si", 0.8333, 0.0, 0.1579], ["Si", 0.6667, 0.1667, 0.1579], ["Si", 0.8333, 0.5, 0.1579], ["Si", 0.0, 0.8333, 0.1579], ["Si", 0.0, 0.3333, 0.1579], ["C", 1.0, 0.5, 0.171], ["C", 0.1667, 0.8333, 0.171], ["C", 0.0, 0.0, 0.171], ["C", 0.1667, 0.3333, 0.171], ["C", 0.3333, 0.6667, 0.171], ["C", 0.3333, 0.1667, 0.171], ["C", 0.5, 0.5, 0.171], ["C", 0.6667, 0.8333, 0.171], ["C", 0.5, 1.0, 0.171], ["C", 0.6667, 0.3333, 0.171], ["C", 0.8333, 0.6667, 0.171], ["C", 0.8333, 0.1667, 0.171], ["Si", 1.0, 0.5, 0.2106], ["Si", 0.1667, 0.8333, 0.2106], ["Si", 0.0, 0.0, 0.2106], ["Si", 0.1667, 0.3333, 0.2106], ["Si", 0.3333, 0.6667, 0.2106], ["Si", 0.3333, 0.1667, 0.2106], ["Si", 0.5, 0.5, 0.2106], ["Si", 0.6667, 0.8333, 0.2106], ["Si", 0.5, 1.0, 0.2106], ["Si", 0.6667, 0.3333, 0.2106], ["Si", 0.8333, 0.6667, 0.2106], ["Si", 0.8333, 0.1667, 0.2106], ["C", 0.1667, 0.6667, 0.2238], ["C", 0.3333, 0.0, 0.2238], ["C", 0.1667, 0.1667, 0.2238], ["C", 0.3333, 0.5, 0.2238], ["C", 0.5, 0.8333, 0.2238], ["C", 0.5, 0.3333, 0.2238], ["C", 0.6667, 0.6667, 0.2238], ["C", 0.8333, 0.0, 0.2238], ["C", 0.6667, 0.1667, 0.2238], ["C", 0.8333, 0.5, 0.2238], ["C", 0.0, 0.8333, 0.2238], ["C", 0.0, 0.3333, 0.2238], ["H", 0.1667, 0.6667, 0.2461], ["H", 0.3333, 0.0, 0.2461], ["H", 0.1667, 0.1667, 0.2461], ["H", 0.3333, 0.5, 0.2461], ["H", 0.5, 0.8333, 0.2461], ["H", 0.5, 0.3333, 0.2461], ["H", 0.6667, 0.6667, 0.2461], ["H", 0.8333, 0.0, 0.2461], ["H", 0.6667, 0.1667, 0.2461], ["H", 0.8333, 0.5, 0.2461], ["H", 0.0, 0.8333, 0.2461], ["H", 0.0, 0.3333, 0.2461], ["O", 0.6416, 0.886, 0.7425], ["B", 0.4987, 0.8525, 0.8105], ["O", 0.2235, 0.1472, 0.881], ["O", 0.695, 0.8517, 0.6071], ["O", 0.6011, 0.6332, 0.7489], ["O", 0.7501, 0.6037, 0.8881], ["O", 0.8167, 0.6317, 0.9652], ["Al", 0.8552, 0.8291, 0.6915], ["O", 0.2669, 0.4024, 0.721], ["B", 0.2636, 0.0363, 0.7733], ["O", 0.7349, 0.7151, 0.8008], ["O", 0.1823, 0.3722, 0.967], ["O", 0.3585, 0.3307, 0.6816], ["O", 0.3451, 0.9123, 0.6485], ["O", 0.4431, 0.7014, 0.8572], ["B", 0.7687, 0.6503, 0.8608], ["O", 0.1593, 0.6293, 0.6471], ["O", 0.6887, 0.8328, 0.6937], ["O", 0.3393, 0.8853, 0.9274], ["O", 0.5303, 0.7872, 0.7888], ["B", 0.5641, 0.8336, 0.8562], ["O", 0.6598, 0.8822, 0.8776], ["O", 0.786, 0.9392, 0.9201], ["Al", 0.3792, 0.5918, 0.7828], ["O", 0.1611, 0.314, 0.606], ["O", 0.6203, 0.6124, 0.653], ["B", 0.1662, 0.123, 0.954], ["O", 0.5492, 0.8743, 0.9308], ["O", 0.001, 0.4906, 0.966], ["O", 0.6406, 0.6043, 0.846], ["O", 0.7687, 0.259, 0.6946], ["O", 0.2954, 0.3711, 0.8563], ["O", 0.5897, 0.4256, 0.7715], ["O", 0.3625, 0.8364, 0.8108], ["O", 0.879, 0.8131, 0.6555], ["B", 0.7614, 0.3599, 0.8251], ["O", 0.4648, 0.5729, 0.6937], ["B", 0.3987, 0.5738, 0.6192], ["Al", 0.0392, 0.014, 0.7458], ["O", 0.8962, 0.7164, 0.8475], ["Al", 0.7727, 0.2421, 0.7318], ["O", 0.4658, 0.9823, 0.6056], ["O", 0.3468, 0.6504, 0.6051], ["O", 0.7685, 0.0585, 0.671], ["B", 0.4602, 0.9159, 0.9419], ["Al", 0.8569, 0.4261, 0.6752], ["O", 0.0155, 0.9567, 0.7093], ["O", 0.1168, 0.8274, 0.6879], ["B", 0.4947, 0.583, 0.6634], ["O", 0.3822, 0.6697, 0.7448], ["B", 0.7663, 0.4985, 0.9519], ["O", 0.6814, 0.3682, 0.966], ["B", 0.7225, 0.1652, 0.6702], ["O", 0.2021, 0.8488, 0.6068], ["B", 0.2745, 0.6705, 0.7295], ["O", 0.298, 0.1621, 0.9666], ["B", 0.0141, 0.5213, 0.7261], ["O", 0.4732, 0.515, 0.6059], ["B", 0.4832, 0.9665, 0.6596], ["O", 0.6529, 0.2742, 0.8107], ["B", 0.2267, 0.9023, 0.9359], ["O", 0.1612, 0.1433, 0.657], ["O", 0.0163, 0.5365, 0.6964], ["O", 0.4966, 0.9996, 0.9658], ["O", 0.0181, 0.5131, 0.6063], ["O", 0.9692, 0.5902, 0.8895], ["O", 0.4455, 0.4877, 0.9664], ["Al", 0.3721, 0.5361, 0.8404], ["O", 0.1382, 0.611, 0.7405], ["B", 0.2308, 0.336, 0.7478], ["Al", 0.9936, 0.3425, 0.9489], ["O", 0.6083, 0.4463, 0.7226], ["O", 0.6258, 0.1824, 0.7526], ["O", 0.1706, 0.1708, 0.9274], ["B", 0.2583, 0.186, 0.678], ["B", 0.1382, 0.9531, 0.6968], ["O", 0.1674, 0.8545, 0.9625], ["B", 0.3575, 0.4261, 0.7001], ["O", 0.0345, 0.0389, 0.9666], ["O", 0.3108, 0.7266, 0.7033], ["B", 0.7818, 0.9946, 0.7438], ["O", 0.3113, 0.1581, 0.6062], ["Al", 0.54, 0.7203, 0.7222], ["O", 0.8607, 0.9379, 0.7589], ["Al", 0.6881, 0.7883, 0.7736], ["B", 0.6627, 0.923, 0.6767], ["B", 0.845, 0.5687, 0.901], ["O", 0.1438, 0.9458, 0.762], ["O", 0.146, 0.1921, 0.7485], ["O", 0.8255, 0.6847, 0.6088], ["B", 0.9674, 0.2325, 0.8935], ["O", 0.4821, 0.5504, 0.8102], ["B", 0.3238, 0.5002, 0.9643], ["Al", 0.8464, 0.8573, 0.6221], ["O", 0.847, 0.1268, 0.734], ["Al", 0.5702, 0.2554, 0.7776], ["O", 0.2616, 0.0856, 0.6955], ["O", 0.8705, 0.4465, 0.8385], ["O", 0.0038, 0.0082, 0.6068], ["Al", 0.7816, 0.612, 0.6476], ["O", 0.3813, 0.5625, 0.6474], ["O", 0.2674, 0.5817, 0.8128], ["O", 0.3819, 0.1283, 0.7833], ["B", 0.7109, 0.5348, 0.7041], ["O", 0.1773, 0.9608, 0.9162], ["O", 0.5253, 0.8673, 0.6666], ["B", 0.6286, 0.6256, 0.8181], ["O", 0.8185, 0.1807, 0.6059], ["O", 0.8612, 0.1872, 0.9658], ["O", 0.5723, 0.108, 0.6634], ["Al", 0.1718, 0.7017, 0.6804], ["Al", 0.9897, 0.6255, 0.854], ["O", 0.8223, 0.1297, 0.8893], ["O", 0.3306, 0.6319, 0.9664], ["O", 0.7254, 0.4817, 0.6785], ["B", 0.6783, 0.8875, 0.9392], ["B", 0.2545, 0.7028, 0.8209], ["O", 0.9153, 0.559, 0.6456], ["B", 0.1915, 0.0912, 0.9072], ["O", 0.014, 0.331, 0.9143], ["O", 0.698, 0.3225, 0.6077], ["O", 0.0586, 0.2311, 0.8738], ["B", 0.1968, 0.2561, 0.8708], ["O", 0.8045, 0.6744, 0.71], ["O", 0.1478, 0.6913, 0.8363], ["O", 0.8079, 0.2838, 0.6483], ["O", 0.5958, 0.917, 0.8317], ["B", 0.6013, 0.4997, 0.7489], ["B", 0.7733, 0.2626, 0.6201], ["B", 0.0395, 0.5753, 0.6322], ["O", 0.7946, 0.4888, 0.9253], ["O", 0.6912, 0.8419, 0.9653], ["B", 0.3354, 0.9148, 0.6201], ["Al", 0.1693, 0.17, 0.6218], ["O", 0.2834, 0.4161, 0.7704], ["B", 0.7559, 0.9861, 0.8949], ["O", 0.8965, 0.423, 0.739]]}, "structure_after_r2scan": {"lattice_angstrom": [[9.228, 5.328, 0.0], [-9.228, 5.328, 0.0], [0.0, 0.0, 47.829]], "sites_fractional": [["Si", 0.0066, 0.5035, 0.5734], ["Si", 0.1731, 0.8357, 0.5727], ["Si", 0.0017, 0.0017, 0.5714], ["Si", 0.1644, 0.3295, 0.5729], ["Si", 0.3361, 0.6629, 0.5716], ["Si", 0.3319, 0.1652, 0.5731], ["Si", 0.4955, 0.5011, 0.5723], ["Si", 0.6709, 0.8357, 0.5739], ["Si", 0.4939, 0.9955, 0.5719], ["Si", 0.67, 0.3304, 0.5732], ["Si", 0.8305, 0.6644, 0.5737], ["Si", 0.8306, 0.1676, 0.5718], ["C", 0.1704, 0.6683, 0.5598], ["C", 0.3329, 0.0014, 0.5586], ["C", 0.1667, 0.1656, 0.5588], ["C", 0.3294, 0.4954, 0.5583], ["C", 0.5028, 0.8327, 0.5601], ["C", 0.5026, 0.3344, 0.5617], ["C", 0.6663, 0.6664, 0.5601], ["C", 0.8349, 0.0023, 0.5597], ["C", 0.6623, 0.1628, 0.5592], ["C", 0.8358, 0.5006, 0.5611], ["C", 0.0005, 0.8315, 0.5611], ["C", 0.9996, 0.3342, 0.5601], ["Si", 0.1673, 0.6668, 0.5203], ["Si", 0.333, 0.0003, 0.5199], ["Si", 0.1666, 0.1664, 0.5199], ["Si", 0.3321, 0.4988, 0.5198], ["Si", 0.501, 0.8332, 0.5204], ["Si", 0.5006, 0.3334, 0.521], ["Si", 0.6664, 0.6666, 0.5206], ["Si", 0.8334, 0.0006, 0.5202], ["Si", 0.6653, 0.1657, 0.5201], ["Si", 0.8337, 0.5003, 0.5208], ["Si", 0.0003, 0.8328, 0.5207], ["Si", 0.0003, 0.3337, 0.5205], ["C", 0.1667, 0.5, 0.5073], ["C", 0.3333, 0.8333, 0.5073], ["C", 0.1667, 1.0, 0.5073], ["C", 0.3333, 0.3333, 0.5073], ["C", 0.5, 0.6667, 0.5073], ["C", 0.5, 0.1667, 0.5073], ["C", 0.6667, 0.5, 0.5073], ["C", 0.8333, 0.8333, 0.5073], ["C", 0.6667, 1.0, 0.5073], ["C", 0.8333, 0.3333, 0.5073], ["C", 0.0, 0.6667, 0.5073], ["C", 0.0, 0.1667, 0.5073], ["Si", 0.1667, 0.5, 0.4677], ["Si", 0.3333, 0.8333, 0.4677], ["Si", 0.1667, 1.0, 0.4677], ["Si", 0.3333, 0.3333, 0.4677], ["Si", 0.5, 0.6667, 0.4677], ["Si", 0.5, 0.1667, 0.4677], ["Si", 0.6667, 0.5, 0.4677], ["Si", 0.8333, 0.8333, 0.4677], ["Si", 0.6667, 1.0, 0.4677], ["Si", 0.8333, 0.3333, 0.4677], ["Si", 0.0, 0.6667, 0.4677], ["Si", 0.0, 0.1667, 0.4677], ["C", 0.1667, 0.6667, 0.4545], ["C", 0.3333, 0.0, 0.4545], ["C", 0.1667, 0.1667, 0.4545], ["C", 0.3333, 0.5, 0.4545], ["C", 0.5, 0.8333, 0.4545], ["C", 0.5, 0.3333, 0.4545], ["C", 0.6667, 0.6667, 0.4545], ["C", 0.8333, 0.0, 0.4545], ["C", 0.6667, 0.1667, 0.4545], ["C", 0.8333, 0.5, 0.4545], ["C", 0.0, 0.8333, 0.4545], ["C", 0.0, 0.3333, 0.4545], ["Si", 0.1667, 0.6667, 0.415], ["Si", 0.3333, 0.0, 0.415], ["Si", 0.1667, 0.1667, 0.415], ["Si", 0.3333, 0.5, 0.415], ["Si", 0.5, 0.8333, 0.415], ["Si", 0.5, 0.3333, 0.415], ["Si", 0.6667, 0.6667, 0.415], ["Si", 0.8333, 0.0, 0.415], ["Si", 0.6667, 0.1667, 0.415], ["Si", 0.8333, 0.5, 0.415], ["Si", 0.0, 0.8333, 0.415], ["Si", 0.0, 0.3333, 0.415], ["C", 1.0, 0.5, 0.402], ["C", 0.1667, 0.8333, 0.402], ["C", 0.0, 0.0, 0.402], ["C", 0.1667, 0.3333, 0.402], ["C", 0.3333, 0.6667, 0.402], ["C", 0.3333, 0.1667, 0.402], ["C", 0.5, 0.5, 0.402], ["C", 0.6667, 0.8333, 0.402], ["C", 0.5, 1.0, 0.402], ["C", 0.6667, 0.3333, 0.402], ["C", 0.8333, 0.6667, 0.402], ["C", 0.8333, 0.1667, 0.402], ["Si", 1.0, 0.5, 0.3624], ["Si", 0.1667, 0.8333, 0.3624], ["Si", 0.0, 0.0, 0.3624], ["Si", 0.1667, 0.3333, 0.3624], ["Si", 0.3333, 0.6667, 0.3624], ["Si", 0.3333, 0.1667, 0.3624], ["Si", 0.5, 0.5, 0.3624], ["Si", 0.6667, 0.8333, 0.3624], ["Si", 0.5, 1.0, 0.3624], ["Si", 0.6667, 0.3333, 0.3624], ["Si", 0.8333, 0.6667, 0.3624], ["Si", 0.8333, 0.1667, 0.3624], ["C", 0.1667, 0.6667, 0.3492], ["C", 0.3333, 0.0, 0.3492], ["C", 0.1667, 0.1667, 0.3492], ["C", 0.3333, 0.5, 0.3492], ["C", 0.5, 0.8333, 0.3492], ["C", 0.5, 0.3333, 0.3492], ["C", 0.6667, 0.6667, 0.3492], ["C", 0.8333, 0.0, 0.3492], ["C", 0.6667, 0.1667, 0.3492], ["C", 0.8333, 0.5, 0.3492], ["C", 0.0, 0.8333, 0.3492], ["C", 0.0, 0.3333, 0.3492], ["H", 0.1667, 0.6667, 0.3268], ["H", 0.3333, 0.0, 0.3268], ["H", 0.1667, 0.1667, 0.3268], ["H", 0.3333, 0.5, 0.3268], ["H", 0.5, 0.8333, 0.3268], ["H", 0.5, 0.3333, 0.3268], ["H", 0.6667, 0.6667, 0.3268], ["H", 0.8333, 0.0, 0.3268], ["H", 0.6667, 0.1667, 0.3268], ["H", 0.8333, 0.5, 0.3268], ["H", 0.0, 0.8333, 0.3268], ["H", 0.0, 0.3333, 0.3268], ["Si", 0.9993, 0.498, 0.9997], ["Si", 0.1668, 0.8343, 0.9978], ["Si", 0.0026, 0.0036, 0.0005], ["Si", 0.165, 0.3349, 0.0032], ["Si", 0.3324, 0.665, 0.0009], ["Si", 0.3287, 0.165, 0.0008], ["Si", 0.4934, 0.4971, 0.0005], ["Si", 0.6691, 0.8343, 0.9995], ["Si", 0.5, 0.0004, 0.9999], ["Si", 0.6685, 0.3372, 0.0002], ["Si", 0.8298, 0.6597, 0.9992], ["Si", 0.8352, 0.1677, 0.0], ["C", 0.1664, 0.6683, 0.0119], ["C", 0.3321, 0.9993, 0.0126], ["C", 0.1664, 0.1689, 0.0146], ["C", 0.3319, 0.5003, 0.0154], ["C", 0.5004, 0.833, 0.0125], ["C", 0.498, 0.3322, 0.0125], ["C", 0.6643, 0.6644, 0.012], ["C", 0.834, 1.0, 0.013], ["C", 0.6664, 0.1677, 0.0123], ["C", 0.835, 0.4999, 0.014], ["C", 0.9982, 0.8316, 0.0113], ["C", 0.9994, 0.3336, 0.0144], ["Si", 0.1664, 0.6672, 0.0521], ["Si", 0.3328, 0.9994, 0.0523], ["Si", 0.1665, 0.1672, 0.0534], ["Si", 0.3331, 0.5001, 0.0537], ["Si", 0.5, 0.8331, 0.0523], ["Si", 0.4995, 0.3331, 0.0524], ["Si", 0.6662, 0.666, 0.0521], ["Si", 0.8335, 1.0, 0.0524], ["Si", 0.6667, 0.1671, 0.0522], ["Si", 0.834, 0.5, 0.0527], ["Si", 0.9995, 0.8324, 0.0518], ["Si", 0.9997, 0.3333, 0.0532], ["C", 0.1667, 0.5, 0.0657], ["C", 0.3333, 0.8333, 0.0657], ["C", 0.1667, 1.0, 0.0657], ["C", 0.3333, 0.3333, 0.0657], ["C", 0.5, 0.6667, 0.0657], ["C", 0.5, 0.1667, 0.0657], ["C", 0.6667, 0.5, 0.0657], ["C", 0.8333, 0.8333, 0.0657], ["C", 0.6667, 1.0, 0.0657], ["C", 0.8333, 0.3333, 0.0657], ["C", 0.0, 0.6667, 0.0657], ["C", 0.0, 0.1667, 0.0657], ["Si", 0.1667, 0.5, 0.1053], ["Si", 0.3333, 0.8333, 0.1053], ["Si", 0.1667, 1.0, 0.1053], ["Si", 0.3333, 0.3333, 0.1053], ["Si", 0.5, 0.6667, 0.1053], ["Si", 0.5, 0.1667, 0.1053], ["Si", 0.6667, 0.5, 0.1053], ["Si", 0.8333, 0.8333, 0.1053], ["Si", 0.6667, 1.0, 0.1053], ["Si", 0.8333, 0.3333, 0.1053], ["Si", 0.0, 0.6667, 0.1053], ["Si", 0.0, 0.1667, 0.1053], ["C", 0.1667, 0.6667, 0.1185], ["C", 0.3333, 0.0, 0.1185], ["C", 0.1667, 0.1667, 0.1185], ["C", 0.3333, 0.5, 0.1185], ["C", 0.5, 0.8333, 0.1185], ["C", 0.5, 0.3333, 0.1185], ["C", 0.6667, 0.6667, 0.1185], ["C", 0.8333, 0.0, 0.1185], ["C", 0.6667, 0.1667, 0.1185], ["C", 0.8333, 0.5, 0.1185], ["C", 0.0, 0.8333, 0.1185], ["C", 0.0, 0.3333, 0.1185], ["Si", 0.1667, 0.6667, 0.1579], ["Si", 0.3333, 0.0, 0.1579], ["Si", 0.1667, 0.1667, 0.1579], ["Si", 0.3333, 0.5, 0.1579], ["Si", 0.5, 0.8333, 0.1579], ["Si", 0.5, 0.3333, 0.1579], ["Si", 0.6667, 0.6667, 0.1579], ["Si", 0.8333, 0.0, 0.1579], ["Si", 0.6667, 0.1667, 0.1579], ["Si", 0.8333, 0.5, 0.1579], ["Si", 0.0, 0.8333, 0.1579], ["Si", 0.0, 0.3333, 0.1579], ["C", 1.0, 0.5, 0.171], ["C", 0.1667, 0.8333, 0.171], ["C", 0.0, 0.0, 0.171], ["C", 0.1667, 0.3333, 0.171], ["C", 0.3333, 0.6667, 0.171], ["C", 0.3333, 0.1667, 0.171], ["C", 0.5, 0.5, 0.171], ["C", 0.6667, 0.8333, 0.171], ["C", 0.5, 1.0, 0.171], ["C", 0.6667, 0.3333, 0.171], ["C", 0.8333, 0.6667, 0.171], ["C", 0.8333, 0.1667, 0.171], ["Si", 1.0, 0.5, 0.2106], ["Si", 0.1667, 0.8333, 0.2106], ["Si", 0.0, 0.0, 0.2106], ["Si", 0.1667, 0.3333, 0.2106], ["Si", 0.3333, 0.6667, 0.2106], ["Si", 0.3333, 0.1667, 0.2106], ["Si", 0.5, 0.5, 0.2106], ["Si", 0.6667, 0.8333, 0.2106], ["Si", 0.5, 1.0, 0.2106], ["Si", 0.6667, 0.3333, 0.2106], ["Si", 0.8333, 0.6667, 0.2106], ["Si", 0.8333, 0.1667, 0.2106], ["C", 0.1667, 0.6667, 0.2238], ["C", 0.3333, 0.0, 0.2238], ["C", 0.1667, 0.1667, 0.2238], ["C", 0.3333, 0.5, 0.2238], ["C", 0.5, 0.8333, 0.2238], ["C", 0.5, 0.3333, 0.2238], ["C", 0.6667, 0.6667, 0.2238], ["C", 0.8333, 0.0, 0.2238], ["C", 0.6667, 0.1667, 0.2238], ["C", 0.8333, 0.5, 0.2238], ["C", 0.0, 0.8333, 0.2238], ["C", 0.0, 0.3333, 0.2238], ["H", 0.1667, 0.6667, 0.2461], ["H", 0.3333, 0.0, 0.2461], ["H", 0.1667, 0.1667, 0.2461], ["H", 0.3333, 0.5, 0.2461], ["H", 0.5, 0.8333, 0.2461], ["H", 0.5, 0.3333, 0.2461], ["H", 0.6667, 0.6667, 0.2461], ["H", 0.8333, 0.0, 0.2461], ["H", 0.6667, 0.1667, 0.2461], ["H", 0.8333, 0.5, 0.2461], ["H", 0.0, 0.8333, 0.2461], ["H", 0.0, 0.3333, 0.2461], ["O", 0.5981, 0.8255, 0.7387], ["B", 0.5251, 0.816, 0.815], ["O", 0.2133, 0.1077, 0.8805], ["O", 0.6985, 0.8462, 0.6076], ["O", 0.5526, 0.5788, 0.7495], ["O", 0.7448, 0.5548, 0.8833], ["O", 0.8155, 0.6267, 0.9655], ["Al", 0.8547, 0.8124, 0.6909], ["O", 0.3054, 0.4146, 0.724], ["B", 0.2407, 0.0212, 0.7787], ["O", 0.7377, 0.6612, 0.7936], ["O", 0.1808, 0.3678, 0.9669], ["O", 0.348, 0.3098, 0.6817], ["O", 0.3403, 0.8924, 0.6483], ["O", 0.4928, 0.6639, 0.8602], ["B", 0.7719, 0.5916, 0.8557], ["O", 0.1562, 0.5985, 0.6513], ["O", 0.7117, 0.8419, 0.6902], ["O", 0.3432, 0.876, 0.9283], ["O", 0.5426, 0.7552, 0.7911], ["B", 0.6092, 0.7993, 0.8589], ["O", 0.7038, 0.8536, 0.8804], ["O", 0.8088, 0.9434, 0.9238], ["Al", 0.3663, 0.5426, 0.7865], ["O", 0.1612, 0.31, 0.6066], ["O", 0.6288, 0.6123, 0.6518], ["B", 0.1671, 0.1124, 0.9541], ["O", 0.5718, 0.8986, 0.9293], ["O", 0.9972, 0.4817, 0.9661], ["O", 0.6472, 0.5487, 0.8396], ["O", 0.7471, 0.243, 0.6934], ["O", 0.3442, 0.3282, 0.8549], ["O", 0.5455, 0.3668, 0.7687], ["O", 0.3914, 0.8003, 0.8203], ["O", 0.8922, 0.8012, 0.6553], ["B", 0.7788, 0.3194, 0.8201], ["O", 0.473, 0.5592, 0.6925], ["B", 0.4012, 0.5736, 0.6191], ["Al", 0.0167, 0.0026, 0.7438], ["O", 0.8995, 0.6478, 0.8428], ["Al", 0.7352, 0.2017, 0.7296], ["O", 0.4642, 0.9779, 0.6058], ["O", 0.3473, 0.6495, 0.6056], ["O", 0.7607, 0.0559, 0.6675], ["B", 0.4706, 0.9209, 0.9417], ["Al", 0.8473, 0.4129, 0.6755], ["O", 0.0177, 0.9271, 0.7099], ["O", 0.1413, 0.8057, 0.6941], ["B", 0.5042, 0.5826, 0.6626], ["O", 0.3362, 0.6343, 0.7562], ["B", 0.7653, 0.4934, 0.9524], ["O", 0.6785, 0.3643, 0.9665], ["B", 0.7107, 0.1567, 0.6678], ["O", 0.2001, 0.8421, 0.6071], ["B", 0.2347, 0.6283, 0.7385], ["O", 0.2983, 0.1552, 0.967], ["B", 0.9805, 0.4845, 0.729], ["O", 0.4727, 0.5122, 0.606], ["B", 0.4747, 0.9563, 0.661], ["O", 0.6658, 0.2486, 0.8057], ["B", 0.2243, 0.8825, 0.9368], ["O", 0.1515, 0.1271, 0.6569], ["O", 0.9989, 0.5073, 0.6995], ["O", 0.5, 0.9978, 0.9662], ["O", 0.0256, 0.512, 0.6073], ["O", 0.9546, 0.5282, 0.8886], ["O", 0.4437, 0.4833, 0.9668], ["Al", 0.4193, 0.5012, 0.8424], ["O", 0.096, 0.5821, 0.7453], ["B", 0.2195, 0.3157, 0.7465], ["Al", 0.9902, 0.3324, 0.9495], ["O", 0.5996, 0.4216, 0.7211], ["O", 0.5835, 0.1335, 0.7494], ["O", 0.1722, 0.1492, 0.9267], ["B", 0.2486, 0.1646, 0.6776], ["B", 0.1446, 0.9294, 0.6985], ["O", 0.1692, 0.8405, 0.9635], ["B", 0.3682, 0.4136, 0.6993], ["O", 0.0355, 0.034, 0.9669], ["O", 0.2916, 0.6629, 0.7112], ["B", 0.7349, 0.9408, 0.7386], ["O", 0.3111, 0.1552, 0.6066], ["Al", 0.4596, 0.6527, 0.7262], ["O", 0.8296, 0.9007, 0.7537], ["Al", 0.6742, 0.7418, 0.7702], ["B", 0.6656, 0.9235, 0.6777], ["B", 0.8371, 0.5263, 0.8992], ["O", 0.1173, 0.9573, 0.7673], ["O", 0.1166, 0.1838, 0.7384], ["O", 0.8271, 0.6779, 0.6086], ["B", 0.0133, 0.2252, 0.8944], ["O", 0.4864, 0.5036, 0.8068], ["B", 0.3231, 0.4969, 0.9643], ["Al", 0.8488, 0.8504, 0.6229], ["O", 0.7942, 0.0753, 0.7301], ["Al", 0.5466, 0.209, 0.7767], ["O", 0.2591, 0.0651, 0.694], ["O", 0.8905, 0.3887, 0.8346], ["O", 0.0028, 0.0031, 0.6071], ["Al", 0.7868, 0.6045, 0.6462], ["O", 0.3897, 0.5659, 0.6476], ["O", 0.2892, 0.5441, 0.8198], ["O", 0.3654, 0.085, 0.7888], ["B", 0.702, 0.5217, 0.7038], ["O", 0.164, 0.9296, 0.917], ["O", 0.5166, 0.8685, 0.6747], ["B", 0.6352, 0.5734, 0.8116], ["O", 0.8162, 0.1785, 0.6059], ["O", 0.8574, 0.1806, 0.9668], ["O", 0.5626, 0.0996, 0.6598], ["Al", 0.1674, 0.6635, 0.6852], ["Al", 0.9945, 0.5631, 0.8535], ["O", 0.907, 0.0929, 0.8837], ["O", 0.3302, 0.6285, 0.9667], ["O", 0.7223, 0.476, 0.6777], ["B", 0.69, 0.8962, 0.94], ["B", 0.2796, 0.6661, 0.8285], ["O", 0.9227, 0.5544, 0.6472], ["B", 0.1836, 0.0602, 0.9073], ["O", 0.9929, 0.2953, 0.9155], ["O", 0.6969, 0.3232, 0.6075], ["O", 0.1419, 0.2911, 0.88], ["B", 0.2327, 0.2422, 0.8716], ["O", 0.7914, 0.6589, 0.7113], ["O", 0.1684, 0.6525, 0.8427], ["O", 0.8019, 0.281, 0.6476], ["O", 0.6345, 0.8801, 0.8343], ["B", 0.5681, 0.4535, 0.7474], ["B", 0.77, 0.2605, 0.6194], ["B", 0.0444, 0.5626, 0.6342], ["O", 0.7934, 0.4815, 0.9258], ["O", 0.6836, 0.8385, 0.9659], ["B", 0.334, 0.9063, 0.6201], ["Al", 0.1666, 0.1634, 0.6218], ["O", 0.2521, 0.3685, 0.7721], ["B", 0.8057, 0.9669, 0.8954], ["O", 0.8653, 0.3767, 0.7406]]}, "definitions": "The barrier for holes is the channel's valence edge less the insulator's, and that for electrons is the insulator's conduction edge less the channel's. By our own rule, the glass's valence edge passes over one filled level for every 20 anions, which in oxides usually puts it 0.2 to 0.7 eV under the highest, and with nitrogen can put it further. Its conduction edge passes over up to as many empty levels that are spread over fewer than ten atoms.", "run_times": ["r²SCAN and HSE06 on the channel's crystal (8 atoms): 8 s on 16 vCPUs (Intel Xeon).", "melt, quench and vibrations of the glass with PET-MAD, 6 runs (125 atoms): 2,327 to 3,425 s each on 4 vCPUs (AMD EPYC).", "r²SCAN relaxation of the glass in the DFT code, 6 runs (125 atoms): 206 to 721 s each on 16 vCPUs (AMD EPYC, Intel Xeon).", "levels of the glass in the DFT code, once with HSE06 and twice with dielectric-dependent PBE0, 6 runs (125 atoms): 221 to 334 s each on 16 vCPUs (AMD EPYC).", "melt and quench of the insulator on the channel with PET-MAD, 10 runs (305 atoms): 788 to 6,338 s each on 16 vCPUs (AMD EPYC, Intel Xeon).", "r²SCAN relaxation of the stack in the DFT code, 10 runs (401 atoms): 216 to 737 s each on 16 vCPUs (AMD EPYC, Intel Xeon)."]}